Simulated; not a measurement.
{"series": "The Σ67 (972)[-111] symmetric tilt boundary in fcc crystals", "what_changes": "the crystal", "about": "These values are gathered from the members' own records, and the series may have further members that aren't given here. A pair of members is compared in the methods that have both. The methods disagree on it if two put it in opposite orders, each by more than any stated margin, and it's otherwise too close to tell if one is within that margin. Signs are counted likewise. A percentage is null where the mean size is within the margin. Agreement between methods doesn't show that they're right.", "quantities": [{"quantity": "the boundary's energy, in J/m²", "methods_and_checks": ["DFT at 0 K in the DFT code, on the lowest form that a search with potentials found, but for any that was set aside. r²SCAN relaxed it, and PBEsol and RPBE are single points, scaled to their own bulk volumes. The parted faces keep the boundary's repeat, with no larger reconstruction, and may keep part of the boundary. This sort missed its lab check, of clean boundaries in metals. The median of three of our higher-energy boundaries stood for a polycrystal. The energies were measured hot, and ours are at 0 K. Works of separation are unchecked."], "members": [{"member": "Al", "r²SCAN": 0.627, "PBEsol": 0.526, "RPBE": 0.466}, {"member": "Cu", "r²SCAN": 0.901, "PBEsol": 0.94, "RPBE": 0.733}, {"member": "Ir", "r²SCAN": 1.928, "PBEsol": 2.071, "RPBE": 1.749}, {"member": "Rh", "r²SCAN": 1.564, "PBEsol": 1.716, "RPBE": 1.401}], "agreement": {"margin": 0.02, "all methods": {"on_each_member's_sign": {"agree": 4, "disagree": 0}, "on_each_pair's_order": {"agree": 6, "disagree": 0}}, "PBEsol against r²SCAN": {"on_each_member's_sign": {"agree": 4, "disagree": 0}, "on_each_pair's_order": {"agree": 6, "disagree": 0}, "mean_difference": 0.0583, "mean_absolute_difference_as_percent_of_the_mean_size": 8.7, "mean_absolute_difference_in_changes_between_members_as_percent_of_their_mean_size": 18.9}, "RPBE against r²SCAN": {"on_each_member's_sign": {"agree": 4, "disagree": 0}, "on_each_pair's_order": {"agree": 6, "disagree": 0}, "mean_difference": -0.168, "mean_absolute_difference_as_percent_of_the_mean_size": 13.4, "mean_absolute_difference_in_changes_between_members_as_percent_of_their_mean_size": 1.3}}}, {"quantity": "the work of separation, in J/m²", "methods_and_checks": ["DFT at 0 K in the DFT code, on the lowest form that a search with potentials found, but for any that was set aside. r²SCAN relaxed it, and PBEsol and RPBE are single points, scaled to their own bulk volumes. The parted faces keep the boundary's repeat, with no larger reconstruction, and may keep part of the boundary. This sort missed its lab check, of clean boundaries in metals. The median of three of our higher-energy boundaries stood for a polycrystal. The energies were measured hot, and ours are at 0 K. Works of separation are unchecked."], "members": [{"member": "Al", "r²SCAN": 1.61, "PBEsol": 1.8, "RPBE": 1.34}, {"member": "Cu", "r²SCAN": 2.86, "PBEsol": 3.02, "RPBE": 2.0}, {"member": "Ir", "r²SCAN": 4.37, "PBEsol": 4.66, "RPBE": 3.52}, {"member": "Rh", "r²SCAN": 3.82, "PBEsol": 4.16, "RPBE": 2.98}], "agreement": {"margin": 0.04, "all methods": {"on_each_member's_sign": {"agree": 4, "disagree": 0}, "on_each_pair's_order": {"agree": 6, "disagree": 0}}, "PBEsol against r²SCAN": {"on_each_member's_sign": {"agree": 4, "disagree": 0}, "on_each_pair's_order": {"agree": 6, "disagree": 0}, "mean_difference": 0.245, "mean_absolute_difference_as_percent_of_the_mean_size": 7.7, "mean_absolute_difference_in_changes_between_members_as_percent_of_their_mean_size": 6.9}, "RPBE against r²SCAN": {"on_each_member's_sign": {"agree": 4, "disagree": 0}, "on_each_pair's_order": {"agree": 6, "disagree": 0}, "mean_difference": -0.705, "mean_absolute_difference_as_percent_of_the_mean_size": 22.3, "mean_absolute_difference_in_changes_between_members_as_percent_of_their_mean_size": 19.3}}}, {"quantity": "the excess volume, in Å³/Å²", "methods_and_checks": ["DFT at 0 K in the DFT code, on the lowest form that a search with potentials found, but for any that was set aside. r²SCAN relaxed it, and PBEsol and RPBE are single points, scaled to their own bulk volumes. The parted faces keep the boundary's repeat, with no larger reconstruction, and may keep part of the boundary. This sort missed its lab check, of clean boundaries in metals. The median of three of our higher-energy boundaries stood for a polycrystal. The energies were measured hot, and ours are at 0 K. Works of separation are unchecked."], "members": [{"member": "Al", "r²SCAN": 0.42}, {"member": "Cu", "r²SCAN": 0.27}, {"member": "Ir", "r²SCAN": 0.39}, {"member": "Rh", "r²SCAN": 0.32}]}]}